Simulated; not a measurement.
{"what": "Modifying a surface, as before an etch: O replaced by S, on bare wurtzite ZnO(10-10)", "coverage": "2 exchanges in the cell, which is 1.5 per nm², or 1/4 for each (1×1) cell of the unreconstructed face", "series": "The coverage changes, through 1, 2, 4, 6, 8 and 12 in the cell.", "method": "Plane-wave PAW DFT in our DFT code, with a smooth cutoff centred on 570 eV, a Γ-centred 2×2 mesh, a dipole correction, and Gaussian smearing of 0.02 eV, extrapolated to zero. Slabs and gases were relaxed in r²SCAN+rVV10. RPBE, rev-vdW-DF2 and HSE06 are single points on the r²SCAN+rVV10 structures and lattice, and of those only rev-vdW-DF2 has dispersion. The cell keeps the untreated lattice, so a modified layer can be strained. Energies have no zero-point, thermal or spin–orbit terms, and none is a barrier. Each slab's energy had a search for lower electronic states, spin-polarised ones included (a lighter one in HSE06). Each gas is the lowest of a few shapes, in each functional's own lowest spin, which needn't be the measured ground state.", "starting_surface": "Zn₆₄O₆₄, over 134.1 Å². The slab was cut from the bulk crystal, with 4 bilayers, of which the lowest 2 are held. Its back is bare and relaxed.", "search": "Basin hopping with short anneals, on the learned potentials PET-MAD-XS and PET-MAD-S (1.6), which have no spin, tried 8,818 structures, with the added atoms on the surface, in its bonds and beneath it. The surface's own atoms could move, but none was added or lost beyond the exchange, which fixes only the net composition. A structure didn't count if a molecule had come off, if two like added atoms had bonded, if one lay among the held atoms, or if it stood over 6 Å above the starting top. DFT calculated 4 of them and relaxed 4, with PET-MAD-S choosing the optimiser's steps. The lowest in this cell needn't be the real surface's form, nor one that it can reach.", "known_errors": "This surface's values haven't been checked against measurements. On elemental metals, r²SCAN+rVV10 overbound 14 measured adatoms by a mean 12% of their bonds (0.41 eV), and RPBE erred by 5%. Against nine measured enthalpies of reactions among main-group gases, the bare electronic energies were off by a mean 2% (0.16 eV) in r²SCAN+rVV10, 8% in RPBE, 5% in rev-vdW-DF2 and 2% in HSE06. Against four of tungsten's fluorides, which also lack spin–orbit coupling, r²SCAN+rVV10 overbound by a mean 7% (0.9 eV). Removal energies haven't been checked against measurements, and aren't etch rates. They can jump by several eV between coverages, with how well the hole heals. Of about 1,600 whose remaining atoms another calculation also reached, a fifth were over 10% lower with the rest in its lowest known form. RPBE's removal energies can be far below the others'. In one test each on Si, TiN and HfO₂, relaxing the slabs in RPBE at its own volume raised them by 1, 5 and 19% (up to 0.65 eV), which closed under a fifth of that difference. A second search, twice as hard and from another seed, ended over 0.05 eV a cell above or below the first in 3 of 78 plain overlayers, and in 33 of 76 rebuilt layers. Those 33 differed by a median 3% of the mean reaction energy (0.04 eV), and four by over 10%. On the same structures and one k-point, VASP differed from our DFT code by a mean 0.7% in both 173 reaction energies (0.01 eV) and 100 removal energies (0.03 eV).", "lowest_structure_in_r²SCAN+rVV10": "The added atoms lie on the surface, and break none of its back bonds.", "reaction_energies_eV (negative is downhill)": [{"reaction": "O(surface) + H₂S(g) → S(surface) + H₂O(g)", "mean_from_the_starting_surface": {"r²SCAN+rVV10": -1.22, "RPBE": -1.11, "rev-vdW-DF2": -1.15, "HSE06": -1.24}, "methods_on_its_sign": "they agree", "mean_from_1_to_2_in_the_cell": {"r²SCAN+rVV10": -1.22, "RPBE": -1.11, "rev-vdW-DF2": -1.15, "HSE06": -1.23}}, {"reaction": "O(surface) + 1/2 S₂(g) → S(surface) + 1/2 O₂(g)", "mean_from_the_starting_surface": {"r²SCAN+rVV10": 0.45, "RPBE": 0.49, "rev-vdW-DF2": 0.51, "HSE06": 0.44}, "methods_on_its_sign": "they agree"}], "the_modified_layer": {"about": "All in r²SCAN+rVV10, as means over each group. For the surface's own atoms, two numbers are the values before and after the modification. Bonds are judged by distance. A back bond joins two of the starting surface's atoms, other than H and terminal groups, and counts as broken once it's 25% longer or another atom has gone into it. ICOHP (more negative for a stronger covalent bond, and not a bond energy) and the bond order ICOBI come from our DFT code's own, still provisional projection, and compare only between bonds of the same elements. Bader's charges are left out where their basins are in doubt. Löwdin's depend on the projection, and show only trends.", "added_atoms": [{"atoms": "2 S, bonded to 3 Zn", "height_over_those_Å": 1.32, "Bader_charge_e": -0.9, "Löwdin_charge_e": -0.98, "S–Zn": {"length_Å": 2.255, "range_Å": [2.19, 2.29], "ICOHP_eV": -2.52, "ICOBI": 0.42}}], "lowest_and_highest_added_atom_over_the_starting_top_Å": [0.72, 0.72], "mean_distance_to_the_nearest_like_added_atom_Å": {"S": 8.28}, "the_surface's_atoms": [{"atoms": "6 Zn, bonded to 1 S of the added atoms", "rise_Å": 0.06, "Bader_charge_e": [1.27, 1.16], "change_of_Löwdin_charge_e": -0.07, "back_bonds_an_atom": {"before": 3.7, "kept": 2.7, "lost_in_the_exchange": 1.0}, "kept_back_bonds": {"to": "O", "length_Å": [1.959, 1.955], "ICOHP_eV": [-2.03, -2.01], "ICOBI": [0.252, 0.246]}}], "broken_back_bonds_in_the_cell": 0}, "levels_eV": {"about": "The edges are the highest filled and lowest empty levels on the mesh, from the vacuum over the top face. The whole slab's are often states of its untreated back. They are a thin slab's, which may be surface states, and aren't the bulk's ionisation energy or electron affinity.", "edges": {"r²SCAN+rVV10": {"before": {"whole_slab": [-5.91, -4.65]}, "after": {"whole_slab": [-5.99, -4.85]}}, "HSE06": {"before": {"whole_slab": [-6.7, -4.17]}, "after": {"whole_slab": [-6.67, -4.39]}}}, "rise_of_the_vacuum_level_over_the_held_atoms'_potential": {"r²SCAN+rVV10": 0.24, "RPBE": 0.24, "rev-vdW-DF2": 0.19, "HSE06": 0.26}}, "other_structures": {"others_that_r²SCAN+rVV10_relaxed_to_within_0.01_to_0.2_eV_a_cell": 1, "some_with_other_sites_or_bonds (which needn't be the next lowest)": [{"r²SCAN+rVV10_energy_above_this_one_eV_a_cell": 0.81, "added_atoms": "1 S bonded to 3 Zn; 1 S bonded to 4 Zn, with at least one of those over 0.6 Å above it. Broken bonds of the surface's own: 0."}]}, "structure": {"about": "Relaxed in r²SCAN+rVV10, in Cartesian Å, and without its 64 deepest atoms.", "cell": [[12.903, 0.0, 0.0], [0.0, 10.392, 0.0], [0.0, 0.0, 29.0]], "added": ["S 4.84 9.85 12.04", "S 11.29 4.66 12.04"], "others": ["O 4.84 4.51 11.31", "O 11.29 9.71 11.31", "O 8.02 4.53 11.28", "O 1.57 9.73 11.28", "O 1.65 4.53 11.28", "O 8.11 9.73 11.28", "Zn 4.84 7.86 11.12", "Zn 11.29 2.67 11.12", "Zn 4.84 2.69 10.99", "Zn 11.29 7.89 10.99", "Zn 1.60 2.72 10.97", "Zn 1.63 7.92 10.97", "Zn 8.08 2.72 10.97", "Zn 8.05 7.92 10.97", "Zn 3.20 10.35 10.52", "Zn 6.48 10.35 10.52", "Zn 9.65 5.16 10.52", "Zn 0.02 5.16 10.52", "Zn 12.88 10.34 10.47", "Zn 6.43 5.14 10.47", "Zn 3.25 5.14 10.47", "Zn 9.70 10.34 10.47", "O 12.88 1.92 10.35", "O 6.43 7.11 10.35", "O 9.70 1.92 10.35", "O 3.25 7.11 10.35", "O 3.21 1.92 10.32", "O 6.47 1.92 10.32", "O 9.66 7.12 10.32", "O 0.02 7.12 10.32", "O 3.24 9.73 8.59", "O 6.44 9.73 8.59", "O 12.89 4.53 8.59", "O 9.69 4.53 8.59", "O 0.00 9.73 8.52", "O 6.45 4.53 8.52", "O 3.23 4.53 8.52", "O 9.68 9.73 8.52", "Zn 12.90 2.57 8.45", "Zn 6.45 7.77 8.45", "Zn 9.69 2.57 8.45", "Zn 3.23 7.77 8.45", "Zn 3.23 2.58 8.43", "Zn 6.45 2.58 8.43", "Zn 9.68 7.77 8.43", "Zn 0.00 7.77 8.43", "Zn 1.60 5.15 7.65", "Zn 1.63 10.35 7.65", "Zn 8.08 5.15 7.65", "Zn 8.05 10.35 7.65", "Zn 4.84 10.35 7.64", "Zn 11.29 5.15 7.64", "Zn 4.84 5.16 7.63", "Zn 11.29 10.36 7.63", "O 1.61 1.93 7.56", "O 1.62 7.12 7.56", "O 8.07 1.93 7.56", "O 8.06 7.12 7.56", "O 4.84 7.13 7.55", "O 11.29 1.94 7.55", "O 4.84 1.92 7.55", "O 11.29 7.12 7.55"]}, "run_times": ["r²SCAN+rVV10 relaxation of the starting surface in our DFT code, with other functionals' single points (128 atoms): 846 s on 16 vCPUs (AMD EPYC).", "r²SCAN+rVV10 relaxations of a gas in our DFT code, with other functionals' single points, 4 runs (2 to 3 atoms): 143 to 800 s each on 8 vCPUs (AMD EPYC).", "relaxations with the treatment undone, on the learned potential PET-MAD-S (1.6): 208 s on 16 vCPUs (Intel Xeon).", "HSE06 single points in our DFT code, from r²SCAN+rVV10's states, 2 runs (128 atoms): 46 to 54 s each on one H200.", "basin hopping on the learned potentials PET-MAD-XS and PET-MAD-S (1.6), 2 runs (128 atoms): 829 to 870 s each on 16 vCPUs (AMD EPYC, Intel Xeon).", "r²SCAN+rVV10 relaxations of a coverage's candidates in our DFT code, with other functionals' single points (128 atoms): 1,083 s on 16 vCPUs (AMD EPYC)."]}